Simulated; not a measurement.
{"formula": "Zn3P2S8", "space_group": "P-4n2", "property": "an insulator's quasiparticle gap, with spin–orbit coupling", "method": {"name": "G₀W₀ with spin–orbit coupling, starting from the crystal as relaxed in r²SCAN", "program": "dft", "run_in": "G₀W₀ with spin–orbit coupling", "as_run": ["G₀W₀ from r²SCAN, by the DFT code, on the structure that r²SCAN relaxed in the DFT code, with the screening's full dependence on frequency and without phonons. Each band edge is then moved as spin–orbit coupling moves it in r²SCAN."], "by_quantity": ["band gap, least direct gap: G₀W₀ from r²SCAN, plus r²SCAN's shift by spin–orbit coupling"], "in_general": "One step of many-body perturbation theory corrects the band edges, usually r²SCAN's. With elements beyond Ni, each then moves as spin–orbit coupling moves it in r²SCAN. Excitons and phonons are left out. On 23 heavy-atom crystals it missed measured gaps by 0.2 eV on average and 0.9 at worst, mostly too wide. Beyond those, CsF's was 0.8 too narrow. Copper's filled d levels make gaps about 1 eV too narrow, probably partly because our basis is incomplete. The DFT code calculates the quasiparticle levels, and r²SCAN's with and without the coupling. Our own scripts extrapolate the first in plane waves and k-points, interpolate them onto the crystal's denser bands, and add the coupling's effect.", "caveats": ["No parameter was fitted to measurement, but r²SCAN is G₀W₀'s usual start here because it came nearest to measured gaps in tests, which may have included this crystal."]}, "notes": ["G₀W₀ from r²SCAN, by the DFT code, on the structure that r²SCAN relaxed in the DFT code, with the screening's full dependence on frequency and without phonons. Each band edge is then moved as spin–orbit coupling moves it in r²SCAN."], "values": {"band_gap_by_G₀W₀_plus_r²SCAN's_shift_by_spin–orbit_coupling_in_eV": 4.12, "least_direct_gap_by_G₀W₀_plus_r²SCAN's_shift_by_spin–orbit_coupling_in_eV": 4.12, "excess_of_the_least_direct_gap_over_the_band_gap_by_G₀W₀_plus_r²SCAN's_shift_by_spin–orbit_coupling_in_eV": 0}, "structure": {"cell": {"a": 7.833, "c": 9.096}, "sites": [["Zn", "2a", 0, 0, 0], ["Zn", "4h", 0, 0.5, 0.0154], ["P", "4f", 0.2423, 0.2577, 0.25], ["S", "8i", 0.0235, 0.7485, 0.8622], ["S", "8i", 0.0312, 0.237, 0.3749]], "relaxed_in": "r²SCAN", "starting_structure": "a measured one from the Crystallography Open Database"}, "notes_on_the_results": {"notes": ["Band gap in G₀W₀, with spin–orbit coupling: 4.12 eV, direct, at Γ. Without the coupling the band gap is 4.12 eV. The steps and the error that follow are of that gap.", "In r²SCAN, G₀W₀'s two edge states lie 2.72 eV apart. With bare exact exchange in place of r²SCAN's exchange and correlation they would lie 9.9 eV apart, so screening takes back 5.8 eV. The quasiparticles' weights Z are 0.77 at the top and 0.80 at the bottom.", "Convergence: 8 k-points, with the screening and the empty bands cut off at 100 eV, give an unconverged 3.93 eV. Extrapolating the mesh, from 4 and 8 points, changes that by +0.04 eV. Extrapolating the basis, by runs with harder PAW files and cutoffs of up to 260 eV on a coarser mesh, and by a remainder that is fitted to higher cutoffs in small cells, changes it by +0.15 eV. The numerical error is about ±0.06 eV, mostly from the basis."], "on_the_method": {"caveats": ["The numerical error is about ±0.06 eV, mostly from the basis."], "uncertainty_of_the_calculation": {"band gap": "0.06 eV"}}}, "run_times": {"this_calculation": ["G₀W₀@r²SCAN quasiparticle energies with their ground state, 3 runs (26 atoms): from 18 s (1 k-point, 1,361 bands, 100 eV screening cutoff) to 50 s (4 k-points, 1,361 bands, 100 eV screening cutoff) on 4 vCPUs (AMD EPYC), summing to 97 s.", "G₀W₀@r²SCAN quasiparticle energies with their ground state, 2 runs (26 atoms): 25 s (1 k-point, 2,804 bands, 165 eV screening cutoff) and 41 s (8 k-points, 1,361 bands, 100 eV screening cutoff) on 16 vCPUs (AMD EPYC).", "G₀W₀@r²SCAN quasiparticle energies with their ground state (26 atoms, 1 k-point, 5,431 bands, 260 eV screening cutoff): 1.7 min on 60 vCPUs (AMD EPYC).", "r²SCAN single point with band energies (26 atoms, 3×3×3 k-mesh, bands at 1 k-point): 12 s on 4 vCPUs (AMD EPYC).", "r²SCAN+SOC single point with band energies (26 atoms, 3×3×3 k-mesh, with a search for the band edges over many further k-points): 24 s on 16 vCPUs (AMD EPYC).", "Together these used 2.2 vCPU-hours."]}}